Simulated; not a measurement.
{"formula": "Ba2Cr2OSe2F2", "space_group": "I4/mmm", "property": "magnetic ordering temperature, exchange couplings and magnons", "method": {"name": "r²SCAN linear response, with a classical Monte Carlo", "program": "The DFT code and UppASD 6.0.2"}, "notes": ["These values belong to the calculated collinear order, which may well not be the real one, and another order would have others.", "The spins are turned slightly, with all the electrons free to relax, and the energy is mapped on E = −Σ J e·e over pairs of unit vectors, so a positive J favours parallel spins.", "The Curie–Weiss temperature is much rougher than an ordering temperature, and can have the wrong sign where couplings compete.", "A coupling's neighbours are the number of such pairs that an atom of its first site has, on average.", "The remaining notes are on the crystal's structure and ground state.", "Without a U, r²SCAN can turn an insulating oxide or halide with moments into a metal.", "r²SCAN can give a metal moments that are too large, or that the real one lacks, and can choose the wrong order.", "r²SCAN puts the magnetic metals Cr, Fe and Co too low in energy beside many of their compounds, so this crystal's energy above the hull may be too high."], "caution": "Some of these results are doubtful; see the notes after them.", "values": {"neel_temperature_K": 247, "mean_field_temperature_K": 567, "curie_weiss_temperature_K": -529, "model_keeps_the_order": true, "magnon_bandwidth_meV": 109, "fastest_magnon_speed_km_per_s": 25, "mean_spins_with_what_they_induce_μB": {"Cr": 3.86}, "chief_couplings": [{"pair": "Cr–Cr", "distance_Å": 2.95, "neighbours": 4, "spins": "opposed", "J_meV": -36.4}, {"pair": "Cr–Cr", "distance_Å": 4.17, "neighbours": 2, "spins": "parallel", "J_meV": -15.1}, {"pair": "Cr–Cr", "distance_Å": 4.17, "neighbours": 2, "spins": "parallel", "J_meV": 11.9}, {"pair": "Cr–Cr", "distance_Å": 5.9, "neighbours": 4, "spins": "parallel", "J_meV": 2.5}]}, "structure": {"cell": {"a": 4.17, "c": 20.024}, "sites": [["Ba", "4e", 0, 0, 0.1705], ["Cr", "4c", 0, 0.5, 0], ["O", "2a", 0, 0, 0], ["Se", "4e", 0, 0, 0.4099], ["F", "4d", 0, 0.5, 0.25]], "relaxed_in": "r²SCAN", "starting_structure": "a calculated one from the Open Quantum Materials Database"}, "ground_state": {"method": "r²SCAN", "program": "dft", "energy_above_hull_meV_per_atom": 52, "magnetic_order": "antiferromagnetic"}, "notes_on_the_results": {"notes": ["An oxide or a halide without a gap is often a false metal, whose couplings can be far from the real crystal's.", "In this calculation it has a gap of only 0.05 eV. That is judged on a k-mesh, between whose points so narrow a gap may close.", "All of one atom's couplings add up to: Cr +147 meV. In such a sum each counts as positive where it favours this order. The model fades them out between 7 and 14 Å, and each sum is of the faded ones, though the chief couplings are given whole. In the model, parallel spins lie 142 meV per spin above this order, with the structure held.", "This order isn't quite stable in the model, but cooling it in UppASD finds nothing that is lower by a thousandth of its energy.", "In one direction its order has next to no stiffness, since its layers or chains are hardly coupled or since couplings cancel, and a lone layer or chain of such spins never quite orders. So the Monte Carlo's figure is only an estimate: the temperature at which the order spreads across the finite sample that was simulated, or across one of its layers. Whether and where the real crystal orders would depend on its anisotropy and on quantum fluctuations, which are left out.", "The magnons are from linear spin-wave theory without anisotropy. The long waves' speed in the slowest direction couldn't be settled. The highest magnons lie above this calculation's gap of about 0.05 eV, though the theory assumes that they lie far below the electrons' own excitations. So their bandwidth may be far too high.", "The response is on a k-mesh of 576 points, with a smearing of 0.1 eV. The DFT code warned that this smearing is too wide for a gap on that mesh, so the couplings may be far from those at 0 K."]}, "run_times": {"this_property": ["r²SCAN single point (9 atoms, 100 k-points, spin-polarised, light settings): 13 s on 4 vCPUs (AMD EPYC).", "r²SCAN single point with exchange couplings (9 atoms, 576 k-points, spin-polarised): 2.8 min on 16 vCPUs (Intel Xeon).", "UppASD, classical Heisenberg Monte Carlo temperature scan with the model's ground state and spin waves (2 spins and 142 couplings per cell, supercells of some thousands of spins): 3.7 min on 2 vCPUs (AMD EPYC).", "Together these used 54 vCPU-minutes."]}}